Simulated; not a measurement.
{"formula": "Sr5Ag4Zn", "space_group": "P4/mmm", "property": "optical response and colour of a metal", "method": {"name": "r²SCAN", "program": "dft", "known_error": "In our tests on 21 metals, its reflectance near 633 nm missed the measured one by 4 percentage points in the median, but by 19 to 28 in copper, TiN and AuAl₂, and in an earlier test by 38 in VN."}, "notes": ["The spectrum is that of independent particles, without local fields or spin–orbit coupling. The free electrons' damping isn't calculated, but taken as 0.1 eV. The transitions between bands are smeared by 0.1 eV, and their lifetimes, which would smooth peaks and dips, are left out.", "A reflectance is a flat surface's at normal incidence, and the colour is that of its mirror reflection in daylight. They and ε are means over polarisations. The film is free-standing and has that mean ε, and the sunlight is AM1.5G. The sphere is far smaller than the wavelength, and a value for a range is a mean over photon energy. The dip is the lowest clear local minimum from 390 to 750 nm, and its place is only rough.", "r²SCAN puts the filled d bands of Ag too high, so any transitions from them begin too low, in a true metal by some tenths of an eV.", "The lowest plasmon is taken as the first energy at which ε₁ rises through zero with an ε₂ under 2, or under 5 if that zero is sharp. The strongest peak of energy loss can lie far higher."], "structure": {"cell": {"a": 3.896, "c": 19.447}, "sites": [["Sr", "1a", 0, 0, 0], ["Sr", "2g", 0, 0, 0.1996], ["Sr", "2g", 0, 0, 0.4011], ["Ag", "2h", 0.5, 0.5, 0.1], ["Ag", "2h", 0.5, 0.5, 0.3], ["Zn", "1d", 0.5, 0.5, 0.5]], "relaxed_in": "r²SCAN", "starting_structure": "a calculated one from the Alexandria database"}, "values": {"unscreened_plasma_energy_of_free_electrons_eV": 4.81, "least_unscreened_plasma_energy_over_polarisations_eV": 4.55, "polarisation_of_plasmon_and_onset": "none, as they are those of the mean ε", "lowest_plasmon_eV": 7.17, "interband_onset_eV": null, "reflectance_percent": {"450 nm": 51, "550 nm": 42, "633 nm": 41, "650 nm": 41}, "permittivity_at_633_nm": {"ε1": -1.1, "ε2": 7.5}, "dip_in_reflectance": {"wavelength_nm": 570, "reflectance_percent": 41}, "interband_ε2": {"0.5 eV": 22, "0.75 eV": 12, "1 eV": 7.8, "1.25 eV": 5.2, "1.5 eV": 4.6, "2 eV": 7.5, "3 eV": 6.1, "5 eV": 3.6}, "plasmonic_quality_−ε1/ε2_at_633_nm": 0.15, "colour_CIELAB": {"L*": 72, "a*": 0, "b*": -8, "C*": 8}, "sunlight_absorbed_by_an_opaque_piece_percent": 37, "daylight_through_a_10_nm_film_percent": 44, "width_of_hyperbolic_range_eV": 0.0, "absorption_of_a_small_sphere_in_water_um2_per_um3": {"400 to 700 nm": 34, "700 to 1350 nm": 13}, "mean_interband_ε2_from_800_to_2500_nm": 9.0}, "ground_state": {"method": "r²SCAN", "program": "dft", "energy_above_hull_meV_per_atom": 58, "magnetic_order": "none"}, "notes_on_the_results": {"notes": ["The free electrons' plasma energy is 4.81 eV (4.9 across c and 4.6 along c). The mean ε₁ first rises through zero at 4.33 eV, but with an ε₂ of 2.4 that is too damped to count as a plasmon. With such a loss a zero counts only if its width is under a fifth of its energy, and this one's width is 1.08 eV. The lowest zero that is sharp, or has little loss, is the plasmon at 7.17 eV. By axis, the lowest plasmons are: 4.30 eV across c and 7.21 eV (a zero at 4.45 eV is too damped) along c.", "Up to 8 eV, the mean ε₂ of the transitions between bands has local peaks of 9.7 at 2.4 eV and 4.0 at 4.8 eV. It is already over 1 at 0.3 eV, the lowest energy that is looked at, so no onset is given. A clear window, in which it stays under 1 just above the plasmon, is looked for only where the plasmon lies under 5 eV.", "Between 0.5 and 5 eV, a small sphere of it in water absorbs with its most prominent peak at 3.64 eV, where its cross-section for each volume is 105 μm² per μm³ and ε is −2.4 + 3.1i for the polarisation that absorbs most. The sphere's plasmon needs ε₁ near −3.5 and a small ε₂.", "From 4.30 eV to 4.45 eV, ε₁ is negative for one polarisation and positive for another, and that is the widest of several such stretches. But to count as hyperbolic it has to be larger in size than ε₂ in both, and no such range is 0.05 eV wide. Within that stretch it comes nearest at 4.35 eV, where ε is 0.28 + 2.2i across c and −0.32 + 2.8i along c."]}, "run_times": {"this_property": ["r²SCAN single point with independent-particle optics (10 atoms, 256 k-points, 128-point k-mesh for the optics, 178 bands, k·p interpolation between the k-points): 98 s on 4 vCPUs (AMD EPYC)."]}}